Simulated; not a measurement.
{"step": "cyclo[CCCHCHCH]* → CCHCHCHC*", "face": "C54-TiSi₂(131)", "about": "Part of a network of reactions for the thermal atomic layer deposition of TiSi2 on itself. The slab was cut from the crystal at rev-vdW-DF2's lattice (a = 4.805, b = 8.267, c = 8.541 Å), and is 7.5 Å thick, with its lowest 50% of atoms held and Si and Ti outermost. In rev-vdW-DF2 its surface energy is 10% above that of the lowest face that was tried, (111), at chemical potentials midway between those of the film's equilibria with its two neighbouring solids. In rev-vdW-DF2's tests of this slab with Cl, CO and an adatom, a finer k-mesh than the energies' moved an energy of adsorption by up to 0.01 eV (0.8%), a wider cell (where the site was the same) by 0.008 eV (0.5%), and more held layers by 0.01 eV (0.7%), where the percentages are of those energies' mean size. By rev-vdW-DF2's static energies this ending would take up more Si even at the film's Si-poor limit, so a lone fragment here binds to a face that would probably be partly covered. The film is taken to be this form of the crystal, though it may grow in another, or be amorphous.", "method": "Plane-wave PAW DFT in our DFT code. rev-vdW-DF2 made the structures and vibrations, from starts that learned potentials proposed, and r²SCAN+rVV10, optB88-vdW and RPBE are single points on those structures. optB88-vdW is close kin to rev-vdW-DF2, so their agreement shows little, and RPBE has no dispersion, so it binds large fragments too weakly. A star marks what is adsorbed. Each fragment is alone in its cell on a clean face, where a film that grows is crowded and rough. Energies are electronic, with no zero-point energy unless they say so. The slab is Ti24Si48, with its lowest 36 atoms held, in a cell of 1.11 nm² by 25 Å, with a dipole correction. Its k-mesh is 2×2 shifted for structures and 3×3 shifted for energies, which are extrapolated from a Gaussian smearing of 0.2 eV. Each energy had a search for lower electronic states. rev-vdW-DF2's also tested for a magnet, and the other methods have spin only where it found one. Wavenumbers are with the slab held still, so by the reduced mass the stretch of a bond to one of its atoms is too low, by up to about half where that atom is much the lighter. Reactants and products are each at their lowest found, and apart, from runs that aren't among those timed here. Atoms count as bonded within 1.22 times the sum of their covalent radii plus 0.1 Å, and hollows of different stacking aren't told apart.", "search": "The learned potential PET-MAD began 18 scans and 40 guesses with the bonds half made, and refined the lowest, which it also tried at 24 other places. Another learned potential climbed from 32 copies of the lowest tops. DFT tried 1 of the lowest paths, and a lower one may exist. Moves between sites and conformers are taken to be faster than the step. One calculator jumped between all these structures, which is the likely cause of any warning on its trajectory's energy.", "known_errors": ["Against 15 barriers of small molecules on Ru, Rh, Ir and NiAl, derived from measurements (three are those of functionals that match molecular beams, one of them RPBE), the mean absolute error was 0.41 eV (46% of the mean size) in rev-vdW-DF2, 0.50 (55%) in r²SCAN+rVV10, 0.35 (39%) in optB88-vdW and 0.16 (18%) in RPBE. On average rev-vdW-DF2 put the 7 from the gas 0.56 eV (77%) too low, the 5 splittings on the surface 0.29 eV (31%) too low and the 3 recombinations 0.28 eV (22%) too high. In rev-vdW-DF2, 29 differences between them of over 0.2 eV (0.87 on average) were 58% off, and 86% had the right sign. So rev-vdW-DF2 missed our pass mark (0.2 eV and 25%, with differences under 50% off and 85% right in sign). RPBE met it. Trends between faces are barely tested. No measured case had a halogen, a precursor or a large ligand, or was on Mo or a silicide.", "A random 162 steps were searched again on PET-MAD alone, about three times as hard and from another seed. In rev-vdW-DF2 its top was over 0.1 eV lower (about 14% of a typical barrier) in 24, and that much higher in 11. Only 10 of the lower ones were converged saddles that lead to the products, and those were at most 0.5 eV lower.", "As a test of the program alone, VASP made r²SCAN+rVV10 single points on the same structures for 1099 steps of smaller fragments without spin. Its barriers differed from our DFT code's by a mean 0.004 eV (0.6% of their mean size), and by at most 0.03."], "outcome": "The top is a saddle that was converged on DFT's forces, with a negative curvature along its mode. DFT relaxations from its two sides gave the structures before and after it. Those could stop at 0.05 eV/Å, so either may be a shelf and no true minimum.", "top_above_the_reactants_eV": {"rev-vdW-DF2": 1.59, "r²SCAN+rVV10": 1.65, "optB88-vdW": 1.56, "RPBE": 1.6, "range": "0.09 eV, 6% of their mean size (0.09 eV without RPBE)"}, "reaction_energy_eV": {"rev-vdW-DF2": 0.48, "r²SCAN+rVV10": 0.45, "optB88-vdW": 0.42, "RPBE": 0.53, "range": "0.11 eV, 23% of their mean size (0.06 eV without RPBE)", "signs": "agree"}, "rates": {"about": "By transition-state theory, at kT/h over the highest in free energy of the top and the two sides, with no tunnelling, diffusion or count of equivalent paths. Where two fragments meet, a constant is per site, and is to be multiplied by both coverages. The adsorbate's atoms vibrate harmonically on a rigid slab, with imaginary modes and those under 50 cm⁻¹ raised to that, which understates the entropy of what is loosely bound.", "°C": [200, 300, 400], "forward": {"rev-vdW-DF2_zero_point_change_to_the_top_eV": -0.1, "rev-vdW-DF2_prefactor_over_the_top_at_300_°C_per_s": "1.6e+13", "log10_rate_constant_per_s": {"rev-vdW-DF2": [-2.8, 0.1, 2.1], "r²SCAN+rVV10": [-3.4, -0.4, 1.7], "optB88-vdW": [-2.5, 0.3, 2.3], "RPBE": [-2.9, 0.0, 2.0], "range": [0.9, 0.7, 0.6], "range_without_RPBE": [0.9, 0.7, 0.6]}}, "backward": {"rev-vdW-DF2_zero_point_change_to_the_top_eV": -0.06, "rev-vdW-DF2_prefactor_over_the_top_at_300_°C_per_s": "1.3e+13", "log10_rate_constant_per_s": {"rev-vdW-DF2": [1.8, 3.8, 5.3], "r²SCAN+rVV10": [0.9, 3.1, 4.6], "optB88-vdW": [1.4, 3.5, 5.0], "RPBE": [2.3, 4.2, 5.6], "range": [1.4, 1.1, 1.0], "range_without_RPBE": [0.9, 0.7, 0.7]}}}, "in_rev-vdW-DF2": {"apart": {"cyclo[CCCHCHCH]*": "C to 1 Si and 1 Ti (×2); C to 1 Ti (×3)", "CCHCHCHC*": "C to 2 Si and 2 Ti (×2); C to 1 Ti (×3)"}, "along_the_path": {"before": {"eV_against_the_top_on_the_structures_mesh": -0.76, "parting_C1–C2_Å": 1.48, "bonded": "C to 1 Si and 1 Ti; C to 1 Si and 2 Ti; C to 1 Ti (×3)"}, "top": {"eV_against_the_top_on_the_structures_mesh": 0.0, "parting_C1–C2_Å": 2.03, "bonded": "C to 2 Si and 2 Ti; C to 1 Si and 2 Ti; C to 1 Ti (×3)"}, "after": {"eV_against_the_top_on_the_structures_mesh": -0.75, "parting_C1–C2_Å": 2.82, "bonded": "C to 2 Si and 2 Ti; C to 1 Si and 2 Ti; C to 1 Ti (×3)"}}, "at_the_top": {"bonds_to_the_slab_Å": {"C1–Si(s)": [1.97, 1.99], "C1–Ti(s)": [2.28, 2.53], "C2–Si(s)": [1.89], "C2–Ti(s)": [2.11, 2.19], "C3–Ti(s)": [2.37], "C5–Ti(s)": [2.51], "C7–Ti(s)": [2.46]}, "own_bonds_Å": {"C2–C3": 1.41, "C3–H4": 1.09, "C3–C5": 1.41, "C5–H6": 1.09, "C1–C7": 1.45, "C5–C7": 1.4, "C7–H8": 1.09}, "bader_charge_e": -2.44, "bader_charges_e": {"C1": -1.24, "C2": -1.07, "C3": -0.11, "H4": 0.06, "C5": -0.09, "H6": 0.06, "C7": -0.1, "H8": 0.04}, "work_function_eV": {"clean": 4.38, "with_it": 4.08}, "d_band_centre_of_the_bonded_atoms_when_clean_eV": 1.14, "largest_move_of_a_slab_atom_Å": 0.75, "wavenumbers_cm-1": "370i 161 186 264 323 336 375 493 542 649 722 771 819 883 1042 1053 1133 1164 1317 1380 1417 3067 3086 3107", "structure_Å": "C1 0.00 0.00 0.66; C2 -1.00 -1.75 0.92; C3 -1.80 -1.37 2.02; H4 -2.54 -2.05 2.44; C5 -1.61 -0.05 2.48; H6 -2.21 0.40 3.28; C7 -0.64 0.67 1.78; H8 -0.46 1.72 1.99; Si(s) -0.15 1.22 -0.88; Ti(s) 2.22 0.15 -0.56; Ti(s) -2.20 -0.13 0.05; Si(s) 0.76 -1.79 0.24; Ti(s) -1.29 -3.12 -0.65"}}, "run_times": ["a search for a fragment's poses with the learned potential PET-MAD (80 atoms): 657 s on 16 vCPUs (AMD EPYC).", "a search for a step's saddles with the learned potential PET-MAD (80 atoms): 1,020 s on 16 vCPUs (AMD EPYC).", "rev-vdW-DF2 search for a saddle and its ends in our DFT code, with the learned potential PET-MAD choosing the steps (80 atoms): 320 s on 16 vCPUs (AMD EPYC).", "rev-vdW-DF2 relaxation of a slab in our DFT code (72 atoms): 31 s on 16 vCPUs (AMD EPYC).", "rev-vdW-DF2 single point on a slab in our DFT code, with a search for lower electronic states, 3 runs (72 to 80 atoms): 14 to 344 s each on 16 vCPUs (AMD EPYC).", "r²SCAN+rVV10 single point on a slab in our DFT code, with a search for lower electronic states, 2 runs (72 to 80 atoms): 72 to 104 s each on 16 vCPUs (AMD EPYC).", "optB88-vdW single point on a slab in our DFT code, with a search for lower electronic states, 2 runs (72 to 80 atoms): 31 to 44 s each on 16 vCPUs (AMD EPYC, Intel Xeon).", "RPBE single point on a slab in our DFT code, with a search for lower electronic states, 2 runs (72 to 80 atoms): 40 to 42 s each on 16 vCPUs (AMD EPYC, Intel Xeon).", "searches for saddles and their ends with a learned potential, and not DFT (80 atoms): 22 s on one shared H100.", "rev-vdW-DF2 force constants of an adsorbate by finite differences in our DFT code, 2 runs (80 atoms): 352 to 715 s each on 16 vCPUs (AMD EPYC)."]}